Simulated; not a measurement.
{"formula": "La2NbN3", "space_group": "C2/c", "property": "orbital make-up of the electronic states", "method": {"name": "r²SCAN, with Löwdin's projections of the states", "program": "our DFT code", "known_error": "In our tests on 61 crystals, our DFT code and VASP agreed within 0.05 eV on a centre and 1 point on a share nine times in ten, but another choice of orbitals often changes a share by 10 to 60% of itself, and typically moves a centre by 0.1 eV, or by 0.3 for an early metal's d and 0.7 for a metal's p."}, "notes": ["Our DFT code projects the states on free atoms' orbitals, made orthogonal by Löwdin's method, and our own script averages over energy, so counts and shares are approximate.", "A shell's centre is the mean energy of the middle 80% of its filled states, over all its element's atoms, and its marks are the means around their 10% and 90% points. Its count includes its share of the bonds, so a formally empty shell has one too.", "What a shell has below the lowest energy that is counted, as in the 2s bands of N, O and F, is left out, so its count can be short.", "Energies are from the Fermi level, and states are counted down to −12 eV. A shell may have gaps between its marks, so its centre is a mean and needn't be a level. Weight in a distant band can pull a mark far out, and the centre too.", "Densities of states are of both spins, and are converged to about 5%, except beside narrow peaks and in dips. Those at the Fermi level are averaged over about 0.1 eV, so beside a steep edge they take in its tail.", "The rest of the states lies in shells that aren't named, such as most elements' outer s, or in no orbital, as between the atoms. Most metals' empty p shells aren't projected on, so their neighbours' counts and shares take in part of that weight.", "The d shell of La is wide enough to take in part of the neighbours' states, so its weight in the filled states and at the Fermi level can be too high.", "The f shell of La is empty in the free atom, so its count is mixed in from other states, and its weight in the filled states and at the Fermi level depends much on the projection."], "structure": {"cell": {"a": 5.606, "b": 11.32, "c": 12.595, "beta": 94.69}, "sites": [["La", "8f", 0.2173, 0.1988, 0.3592], ["La", "8f", 0.2306, 0.1133, 0.9225], ["Nb", "8f", 0.2063, 0.4968, 0.8289], ["N", "4e", 0, 0.0061, 0.25], ["N", "4e", 0, 0.3616, 0.25], ["N", "8f", 0.1964, 0.3312, 0.8841], ["N", "8f", 0.2371, 0.0998, 0.5435]], "relaxed_in": "r²SCAN", "starting_structure": "a calculated one from the Alexandria database"}, "values": {"filled_shells": {"La 5d": {"electrons_per_atom": 1.5, "centre_eV": -3.23, "lower_mark_eV": -5.0, "upper_mark_eV": -0.6}, "La 4f": {"electrons_per_atom": 0.2, "centre_eV": -2.73, "lower_mark_eV": -4.6, "upper_mark_eV": -0.4}, "Nb 4d": {"electrons_per_atom": 3.2, "centre_eV": -3.9, "lower_mark_eV": -5.5, "upper_mark_eV": -0.6}, "N 2p": {"electrons_per_atom": 4.0, "centre_eV": -3.81, "lower_mark_eV": -5.3, "upper_mark_eV": -2.5}}, "states_at_the_fermi_level_per_eV_per_atom": 0.19, "mean_states_per_eV_per_atom_in_ranges_from_the_fermi_level": {"−1.5 to 0 eV": 0.22, "−0.3 to 0 eV": 0.16, "0 to 0.3 eV": 0.27, "0 to 1.5 eV": 0.46}, "shares_at_the_fermi_level_percent": {"La 5d": 46, "Nb 4d": 26, "N 2p": 14, "La 4f": 9, "the rest": 6}, "states_at_the_fermi_level_per_eV_per_atom_of_its_element": {"La 5d": 0.26, "La 4f": 0.053, "Nb 4d": 0.29, "N 2p": 0.052}}, "ground_state": {"method": "r²SCAN", "program": "our DFT code", "energy_above_hull_meV_per_atom": 21, "magnetic_order": "none"}, "notes_on_the_results": {"notes": ["Within 1.5 eV of the Fermi level the density of states, per eV and atom and averaged over about 0.1 eV, is highest (0.74) at the upper end of that range. Unaveraged, it is under 0.002, as in a gap or a very light band, from about −2.17 to −1.27 eV."]}, "run_times": {"this_property": ["Our DFT code, r²SCAN single point with density of states (24 atoms, 147 k-points, 1,014-point k-mesh for the density of states): 2.5 min on 16 vCPUs (Intel Xeon)."]}}